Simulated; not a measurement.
{"material": "amorphous Ba₂P₂O₇ on 4H-SiC", "family": "amorphous insulators on GaN and silicon carbide", "design": {"channel": "4H-SiC", "host": "P", "guest": "Ba", "share": 0.5, "nitrogen": 0}, "what": "one cell of amorphous Ba₂P₂O₇", "formula": "Ba18O63P18", "method": "Quenched from the melt with the learned potential PET-MAD, which also gave the vibrations, and relaxed with its cell in r²SCAN (our DFT code). The gap with vibrations is from one snapshot, so its difference from the gap at rest is noisy. A gap is at Γ. It passes over one filled level for every 20 anions, and up to as many empty ones that are spread over fewer than ten atoms. The optical permittivity is from r²SCAN in VASP.", "check_against_measurements": {"summary": "Barriers for holes were compared with 18 photoemission values from three groups, mostly of simple oxides on GaN. A change of insulator within one group's values was 0.63 eV off, against 1.03 eV for predicting no change, but among the metal oxides alone it was hardly better than predicting no change. Barriers for electrons failed the same check (1.6 eV off, no better than no change), and oxynitrides, the interface's own dipole and the other properties are unchecked.", "properties": {"barrier for holes": {"bar": "missed, with an error in a change of 0.63 eV, where 0.5 was allowed and predicting no change gives 1.03", "least_change_taken_as_resolved": "0.65 eV"}}, "failed": {"barrier for electrons": "an error in a change of 1.63 eV, against a bar of 0.50 and 1.60 for predicting no change"}}, "known_limit": "Against 12 measured cases on GaN and SiC, ten of this method's conduction edges were within about 0.8 eV, as often high as low. MgO's was about 3 eV too low, and that of an oxide of Al and Ti 1.5 eV too high. So a change in the barrier for electrons between insulators was no better than predicting none.", "caveats": ["By our own rule, a cell is partly crystallised if its cations' strongest Bragg peak is over half a perfect crystal's. Glassy ones have 0.15 to 0.4 of it, and some lie between.", "The hybrid's gaps of these glasses can miss those of real films by about 2 eV either way. Silica's is 9.9 eV against a measured 8.9 (Afanas'ev and Stesmans, 2000), and MgO's barriers on GaN are 2.3 eV for holes and 0.1 for electrons, against a measured 1.2 and 2.8 (Supardan and colleagues, 2019)."], "quench_ps": 13.8, "partly_crystallised": false, "density_g_cm3": 4.001, "optical_permittivity_zz": 2.612, "gap_ev": {"r2scan": 5.131, "hse06": 6.195, "dielectric_dependent_pbe0": 8.234, "dielectric_dependent_pbe0_with_vibrations": 7.836}, "cations": {"Ba": {"anions_around": 7.389, "median_bond_angstrom": 2.789}, "P": {"anions_around": 4.0, "median_bond_angstrom": 1.527}}, "largest_force_left_ev_angstrom": 0.037, "structure_from_learned_potential": {"lattice_angstrom": [[11.976, 0.0, 0.0], [0.0, 11.976, 0.0], [0.0, 0.0, 11.976]], "sites_fractional": [["Ba", 0.1513, 0.9945, 0.1076], ["Ba", 0.0926, 0.9674, 0.501], ["Ba", 0.3246, 0.2349, 0.5676], ["P", 0.9921, 0.3049, 0.1237], ["P", 0.1429, 0.5051, 0.7364], ["O", 0.6792, 0.9306, 0.5552], ["O", 0.1985, 0.3467, 0.3896], ["Ba", 0.0921, 0.2122, 0.8407], ["O", 0.8178, 0.5853, 0.9109], ["O", 0.0213, 0.6782, 0.2562], ["O", 0.1896, 0.1573, 0.2919], ["O", 0.7318, 0.9493, 0.1613], ["O", 0.252, 0.765, 0.4675], ["Ba", 0.8439, 0.4493, 0.7161], ["O", 0.3, 0.5684, 0.4098], ["O", 0.629, 0.2971, 0.0638], ["O", 0.2457, 0.3314, 0.1843], ["O", 0.2003, 0.4442, 0.6401], ["P", 0.0041, 0.7935, 0.3062], ["O", 0.2085, 0.8325, 0.8163], ["P", 0.7744, 0.5555, 0.4114], ["O", 0.8676, 0.302, 0.1466], ["Ba", 0.8325, 0.2549, 0.3675], ["O", 0.4864, 0.7404, 0.6784], ["P", 0.6213, 0.4165, 0.5409], ["O", 0.6465, 0.4941, 0.9999], ["P", 0.3187, 0.6937, 0.3869], ["P", 0.5172, 0.0684, 0.8075], ["O", 0.562, 0.9473, 0.3821], ["O", 0.6228, 0.6589, 0.8655], ["O", 0.0001, 0.9085, 0.9522], ["O", 0.8631, 0.4813, 0.3555], ["O", 0.4934, 0.3778, 0.9254], ["O", 0.8931, 0.0529, 0.2484], ["O", 0.1132, 0.2016, 0.6132], ["P", 0.6246, 0.3689, 0.9617], ["P", 0.3161, 0.6866, 0.1412], ["O", 0.3924, 0.2024, 0.3413], ["O", 0.7702, 0.9236, 0.3681], ["O", 0.9286, 0.2502, 0.7014], ["P", 0.9922, 0.2355, 0.5884], ["O", 0.2178, 0.6859, 0.059], ["O", 0.735, 0.6446, 0.331], ["O", 0.5042, 0.3805, 0.5056], ["Ba", 0.0472, 0.7026, 0.8833], ["Ba", 0.4258, 0.9013, 0.5608], ["P", 0.9484, 0.9449, 0.8411], ["O", 0.7035, 0.6787, 0.0621], ["Ba", 0.0715, 0.542, 0.4636], ["O", 0.509, 0.0958, 0.6835], ["O", 0.2304, 0.5773, 0.8012], ["Ba", 0.6951, 0.7375, 0.6659], ["O", 0.4429, 0.7198, 0.3859], ["O", 0.6372, 0.0674, 0.8502], ["O", 0.3018, 0.3031, 0.8878], ["O", 0.0281, 0.4178, 0.0782], ["O", 0.4379, 0.3318, 0.7289], ["P", 0.3185, 0.1013, 0.3228], ["P", 0.6686, 0.9826, 0.4387], ["P", 0.1903, 0.9548, 0.7873], ["O", 0.936, 0.1381, 0.524], ["O", 0.4517, 0.9674, 0.8416], ["O", 0.9764, 0.3449, 0.5238], ["O", 0.2926, 0.046, 0.435], ["O", 0.0553, 0.9674, 0.7554], ["Ba", 0.2297, 0.4633, 0.0089], ["P", 0.8231, 0.9491, 0.2485], ["Ba", 0.4161, 0.7651, 0.8769], ["O", 0.035, 0.2047, 0.0587], ["O", 0.2436, 0.9904, 0.678], ["O", 0.8904, 0.0575, 0.8491], ["O", 0.7065, 0.326, 0.5666], ["O", 0.6649, 0.4734, 0.4235], ["O", 0.0849, 0.4303, 0.8245], ["O", 0.6922, 0.1064, 0.4403], ["O", 0.0464, 0.298, 0.2511], ["O", 0.6208, 0.5073, 0.6297], ["O", 0.2689, 0.7179, 0.2626], ["Ba", 0.8692, 0.565, 0.1564], ["Ba", 0.5854, 0.7865, 0.2312], ["Ba", 0.7668, 0.1251, 0.0234], ["P", 0.1771, 0.289, 0.2808], ["O", 0.4027, 0.7733, 0.1083], ["O", 0.4632, 0.1757, 0.8748], ["O", 0.9777, 0.7897, 0.4295], ["O", 0.0482, 0.5817, 0.6897], ["O", 0.8839, 0.8512, 0.7855], ["O", 0.812, 0.5909, 0.5269], ["Ba", 0.4014, 0.5578, 0.6307], ["Ba", 0.7425, 0.1238, 0.6653], ["O", 0.698, 0.3363, 0.8654], ["Ba", 0.4288, 0.4168, 0.2967], ["O", 0.2075, 0.0321, 0.8863], ["P", 0.4201, 0.296, 0.8467], ["P", 0.7002, 0.6137, 0.9536], ["O", 0.8926, 0.8373, 0.233], ["O", 0.0897, 0.8834, 0.2803], ["O", 0.3371, 0.0264, 0.2253], ["O", 0.3681, 0.5694, 0.1497]]}, "structure_after_r2scan": {"lattice_angstrom": [[11.583, 0.123, 0.2], [0.123, 12.145, -0.384], [0.2, -0.384, 11.929]], "sites_fractional": [["Ba", 0.1977, 0.996, 0.0672], ["Ba", 0.0941, 0.9508, 0.4484], ["Ba", 0.3231, 0.2578, 0.57], ["P", 0.9993, 0.28, 0.1255], ["P", 0.1407, 0.5199, 0.7344], ["O", 0.6879, 0.9404, 0.5816], ["O", 0.2108, 0.3454, 0.3839], ["Ba", 0.067, 0.2283, 0.8507], ["O", 0.8121, 0.5827, 0.8988], ["O", 0.0009, 0.682, 0.1336], ["O", 0.2112, 0.1591, 0.2716], ["O", 0.7405, 0.9893, 0.2039], ["O", 0.2524, 0.7703, 0.4581], ["Ba", 0.8496, 0.4567, 0.708], ["O", 0.3, 0.5723, 0.3957], ["O", 0.6026, 0.3335, 0.0923], ["O", 0.2584, 0.3334, 0.1743], ["O", 0.2068, 0.4607, 0.633], ["P", 0.0121, 0.7731, 0.227], ["O", 0.1875, 0.8497, 0.8286], ["P", 0.7785, 0.554, 0.407], ["O", 0.8704, 0.2801, 0.1548], ["Ba", 0.8403, 0.2472, 0.3811], ["O", 0.4818, 0.7591, 0.6812], ["P", 0.6185, 0.4267, 0.5446], ["O", 0.6369, 0.5048, 0.9969], ["P", 0.3238, 0.6938, 0.3761], ["P", 0.4796, 0.0507, 0.8656], ["O", 0.576, 0.9479, 0.4051], ["O", 0.6121, 0.6671, 0.8733], ["O", 0.985, 0.9335, 0.9627], ["O", 0.8717, 0.4751, 0.3506], ["O", 0.4854, 0.3791, 0.9247], ["O", 0.9338, 0.0377, 0.2903], ["O", 0.1189, 0.2201, 0.6351], ["P", 0.6129, 0.3782, 0.9777], ["P", 0.3416, 0.6767, 0.1325], ["O", 0.4145, 0.2021, 0.3344], ["O", 0.7916, 0.9219, 0.393], ["O", 0.912, 0.247, 0.699], ["P", 0.9969, 0.236, 0.5937], ["O", 0.2487, 0.6819, 0.0448], ["O", 0.7352, 0.6325, 0.3238], ["O", 0.4968, 0.396, 0.5109], ["Ba", 0.0267, 0.7189, 0.9096], ["Ba", 0.4163, 0.9088, 0.5615], ["P", 0.9225, 0.9556, 0.8559], ["O", 0.7109, 0.683, 0.0636], ["Ba", 0.0732, 0.5376, 0.4603], ["O", 0.4567, 0.0416, 0.7418], ["O", 0.2271, 0.5913, 0.8026], ["Ba", 0.6966, 0.7499, 0.6804], ["O", 0.4525, 0.7146, 0.3828], ["O", 0.6087, 0.049, 0.8861], ["O", 0.3057, 0.3165, 0.8352], ["O", 0.029, 0.3812, 0.0614], ["O", 0.4985, 0.2722, 0.7331], ["P", 0.3376, 0.1036, 0.3175], ["P", 0.6827, 0.9843, 0.4649], ["P", 0.1613, 0.9552, 0.7697], ["O", 0.9647, 0.1374, 0.5158], ["O", 0.4113, 0.9785, 0.9405], ["O", 0.9792, 0.3445, 0.5339], ["O", 0.2964, 0.0626, 0.4307], ["O", 0.0215, 0.9646, 0.7561], ["Ba", 0.2333, 0.4648, 0.9979], ["P", 0.8413, 0.9557, 0.2719], ["Ba", 0.3982, 0.7688, 0.8792], ["O", 0.0488, 0.1747, 0.0687], ["O", 0.2049, 0.953, 0.6488], ["O", 0.8605, 0.0681, 0.8628], ["O", 0.7017, 0.3341, 0.5681], ["O", 0.6673, 0.4743, 0.4264], ["O", 0.0807, 0.4437, 0.8165], ["O", 0.7017, 0.107, 0.4694], ["O", 0.056, 0.2974, 0.2494], ["O", 0.6178, 0.5204, 0.6351], ["O", 0.2818, 0.7165, 0.2524], ["Ba", 0.8509, 0.5254, 0.1406], ["Ba", 0.6056, 0.7972, 0.2383], ["Ba", 0.7334, 0.1276, 0.0444], ["P", 0.1922, 0.2883, 0.2712], ["O", 0.4372, 0.7551, 0.1069], ["O", 0.4403, 0.179, 0.9134], ["O", 0.0159, 0.7319, 0.3437], ["O", 0.0426, 0.5927, 0.6896], ["O", 0.8522, 0.8573, 0.8163], ["O", 0.8165, 0.6, 0.5205], ["Ba", 0.394, 0.5893, 0.6114], ["Ba", 0.7065, 0.1445, 0.701], ["O", 0.6989, 0.3195, 0.8966], ["Ba", 0.4487, 0.4126, 0.2836], ["O", 0.193, 0.0552, 0.8444], ["P", 0.4306, 0.283, 0.8417], ["P", 0.6947, 0.6203, 0.9525], ["O", 0.8839, 0.8387, 0.2204], ["O", 0.0981, 0.8614, 0.2046], ["O", 0.3655, 0.0167, 0.2261], ["O", 0.3832, 0.5575, 0.1415]]}, "run_times": ["r²SCAN and HSE06 on the channel's crystal in our DFT code (8 atoms): 8 s on 16 vCPUs (Intel Xeon).", "melt, quench and vibrations of the glass with PET-MAD, 6 runs (99 atoms): 2,011 to 3,198 s each on 4 vCPUs (AMD EPYC).", "r²SCAN relaxation of the glass in our DFT code, 6 runs (99 atoms): 375 to 637 s each on 16 vCPUs (AMD EPYC, Intel Xeon).", "levels of the glass in our DFT code, once with HSE06 and twice with dielectric-dependent PBE0, 6 runs (99 atoms): 224 to 666 s each on 16 vCPUs (AMD EPYC, Intel Xeon).", "melt and quench of the insulator on the channel with PET-MAD, 10 runs (279 atoms): 1,314 to 1,644 s each on 16 vCPUs (AMD EPYC).", "r²SCAN relaxation of the stack in our DFT code, 10 runs (375 atoms): 294 to 731 s each on 16 vCPUs (Intel Xeon)."]}